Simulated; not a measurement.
{"formula": "Pd12GaSn3", "space_group": "P4/mmm", "property": "electric field gradients and quadrupole couplings", "method": {"name": "r²SCAN", "program": "our DFT code", "known_error": "In our tests on 74 crystals, 83 quadrupole couplings of various elements lay typically 10% from the measured ones, and within 25% four times in five, though small ones can be far off."}, "notes": ["The gradients are for atoms at rest. Vzz is the tensor's principal value of largest size. A coupling is the size of eQVzz/h, for the isotope's tabulated quadrupole moment Q (Stone, IAEA, INDC(NDS)-0833, 2021). A site's number counts its element's sites in the structure's order.", "Spin–orbit coupling is left out, which can move the gradients at and beside Sn. In our tests it moved some heavy elements' by next to nothing, and Bi's in Bi₂Se₃ by over half."], "caution": "Some of these results are doubtful; see the notes after them.", "structure": {"cell": {"a": 3.986, "c": 15.79}, "sites": [["Pd", "1a", 0, 0, 0], ["Pd", "1b", 0, 0, 0.5], ["Pd", "2g", 0, 0, 0.2463], ["Pd", "4i", 0, 0.5, 0.1185], ["Pd", "4i", 0, 0.5, 0.3729], ["Ga", "1c", 0.5, 0.5, 0], ["Sn", "1d", 0.5, 0.5, 0.5], ["Sn", "2h", 0.5, 0.5, 0.2441]], "relaxed_in": "r²SCAN", "starting_structure": "a calculated one from the Alexandria database"}, "values": {"sites": {"Pd1": {"Vzz_1e21_V_per_m2": -4.9, "asymmetry": 0.0, "isotope": "105Pd", "quadrupole_coupling_size_MHz": 78.2, "highest_NQR_line_MHz": 23.5}, "Pd2": {"Vzz_1e21_V_per_m2": -7.92, "asymmetry": 0.0, "isotope": "105Pd", "quadrupole_coupling_size_MHz": 126, "highest_NQR_line_MHz": 37.9}, "Pd3": {"Vzz_1e21_V_per_m2": -7.58, "asymmetry": 0.0, "isotope": "105Pd", "quadrupole_coupling_size_MHz": 121, "highest_NQR_line_MHz": 36.3}, "Pd4": {"Vzz_1e21_V_per_m2": -6.88, "asymmetry": 0.12, "isotope": "105Pd", "quadrupole_coupling_size_MHz": 110, "highest_NQR_line_MHz": 32.8}, "Pd5": {"Vzz_1e21_V_per_m2": -7.85, "asymmetry": 0.06, "isotope": "105Pd", "quadrupole_coupling_size_MHz": 125, "highest_NQR_line_MHz": 37.5}, "Ga": {"Vzz_1e21_V_per_m2": 0.19, "asymmetry": 0.0, "Vzz_axis": "along c", "isotope": "69Ga", "quadrupole_coupling_size_MHz": 0.797, "highest_NQR_line_MHz": 0.399}, "Sn1": {"Vzz_1e21_V_per_m2": null}, "Sn2": {"Vzz_1e21_V_per_m2": 0.31, "asymmetry": 0.0}}}, "ground_state": {"method": "r²SCAN", "program": "our DFT code", "energy_above_hull_meV_per_atom": 20, "magnetic_order": "none"}, "notes_on_the_results": {"notes": ["In 10²¹ V/m², Vzz comes out as −0.26 (asymmetry 0.00) at Sn1. That isn't given as a value, since it changes much with the k-points.", "At Ga, a coarser mesh of k-points changes the gradient by 14%.", "By Löwdin's projections, Ga's p orbital along the axis of Vzz holds 0.68 electrons, and the two across it 0.69 each on average. These counts move charge from anions to cations, so they compare only between sites with like neighbours, and to about 0.03 electron. In our tests an imbalance of under 0.2 electron followed the gradient poorly.", "The gradient at Pd1, Pd2, Pd3, Pd4 and Pd5 is what is left of large parts that cancel. In our repeats of gradients over 0.3 × 10²¹ V/m² that passed our other checks, our DFT code's and VASP's sizes differed by over a quarter at 3 of 36 sites of Pd and 12 of 55 of Pt.", "At Pd1, Pd2, Pd3, Pd4, Pd5 and Sn2, a coarser mesh of k-points may change the gradient by up to a quarter, or by 0.04 × 10²¹ V/m² where it is small."]}, "run_times": {"this_property": ["Our DFT code, r²SCAN single point with electric field gradients (16 atoms, 726 k-points): 31 s on 16 vCPUs (Intel Xeon).", "Our DFT code, r²SCAN single point with electric field gradients (16 atoms, 392 k-points): 65 s on 4 vCPUs (Intel Xeon).", "Our DFT code, r²SCAN single point (16 atoms, 864 k-points): 51 s on 16 vCPUs (Intel Xeon).", "Together these used 26 vCPU-minutes."]}}